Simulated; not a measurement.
{"formula": "MgGa3", "space_group": "Pmm2", "property": "relaxed structure and formation energy", "method": {"name": "r²SCAN", "program": "dft", "known_error": "On alloys and other crystals with few anions or none in our tests, it missed measured formation enthalpies by 0.05 eV per atom and volumes by 1.5% on average. Its competing phases and elements may have used any of our builds. Put on one zero, their energies agreed within 0.13 meV per atom in nine of ten, but about one magnetic run in fifty ended in another state."}, "notes": ["A learned potential took the relaxation's first steps, and DFT finished it. No distortion of lower symmetry was looked for, except any that an order of spins or orbitals brings, so the crystal may be unstable against one.", "The hull is built from a list of measured and predicted phases of these elements, in the same method. Most of those were relaxed by a learned potential and then loosely by DFT, which in a few left the potential's cell as it was.", "The states at the Fermi level are averaged over about 0.1 eV.", "A label such as Ga1 counts that element's sites, in the structure's order.", "The formation energy is relative to hcp Mg and α-Ga."], "values": {"formation_energy_eV_per_atom": 0.012, "energy_above_hull_meV_per_atom": 133, "cohesive_energy_eV_per_atom": 2.54, "band_gap_eV": 0.0, "states_at_fermi_level_per_eV_per_atom": 0.38, "unenhanced_sommerfeld_coefficient_mJ_per_K2_per_mol_of_atoms": 0.9, "density_g_per_cm3": 5.3, "volume_Å3_per_atom": 18.3, "magnetic_order": "none", "dimensions_of_bonding": 3, "is_polar": true, "nearest_neighbours_Å": {"Ga–Ga": 2.83, "Mg–Ga": 2.88}, "neighbours": {"Mg": "10 Ga at 2.88 to 2.96 Å and 2 Mg at 3.28 Å [anticuboctahedron]", "Ga1": "10 Ga at 2.83 to 3.28 Å and 2 Mg at 2.90 Å [anticuboctahedron]", "Ga2": "8 Ga (2 at 2.86, 4 at 2.94 and 2 at 3.28 Å) and 4 Mg (2 at 2.88 and 2 at 2.89 Å) [anticuboctahedron]", "Ga3": "8 Ga at 2.83 to 3.28 Å and 4 Mg at 2.96 Å [anticuboctahedron]"}, "lowest_mixture_of_other_formulas": [{"formula": "Mg2Ga5", "space_group": "I4/mmm", "share_of_atoms": 0.875, "formation_energy_eV_per_atom": -0.137, "structure_is_from": "the Materials Project"}, {"formula": "Ga", "share_of_atoms": 0.125}], "energy_above_that_mixture_meV_per_atom": 133}, "structure": {"cell": {"a": 3.276, "b": 4.702, "c": 4.752}, "sites": [["Mg", "1a", 0, 0, 0], ["Ga", "1b", 0, 0.5, 0.3577], ["Ga", "1c", 0.5, 0, 0.4978], ["Ga", "1d", 0.5, 0.5, 0.8423]], "relaxed_in": "r²SCAN", "before_relaxation": {"source": "a calculated one from the Alexandria database", "space_group": "Pmm2", "cell": {"a": 3.146, "b": 4.821, "c": 5.023}, "sites": [["Mg", "1a", 0, 0, 0], ["Ga", "1b", 0, 0.5, 0.3522], ["Ga", "1c", 0.5, 0, 0.4982], ["Ga", "1d", 0.5, 0.5, 0.8377]]}}, "notes_on_the_results": {"notes": ["Another structure of this formula, one from the Materials Project in space group Pm-3m, lies 54 meV per atom below the crystal. That structure has a formation energy of −0.042 eV per atom and 17.7 Å³ per atom, and is listed with 4 atoms in its primitive cell. On its own mesh of k-points, that structure's gap is zero in r²SCAN.", "No moments survive from a start with parallel spins."]}, "run_times": {"relaxation_and_ground_state": ["The learned potential PET-MAD, first guess at the structure, which DFT may not use (4 atoms): 10 s on 4 vCPUs (Intel Xeon).", "r²SCAN single point, 3 runs (4 atoms): from 6 s (400 k-points, light settings) to 12 s (128 k-points, spin-polarised) on 4 vCPUs (Intel Xeon), summing to 27 s.", "r²SCAN relaxation (4 atoms, 504 k-points, 10 steps): 24 s on 4 vCPUs (Intel Xeon).", "r²SCAN relaxation (4 atoms, 2,800 k-points, 13 steps): 59 s on 16 vCPUs (Intel Xeon).", "r²SCAN single point with band energies (4 atoms, 588 k-points, bands at 482 k-points): 20 s on 4 vCPUs (Intel Xeon).", "Together these used 21 vCPU-minutes."]}}